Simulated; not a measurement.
{"formula": "SrAgSn", "space_group": "Imm2", "property": "relaxed structure and formation energy", "method": {"name": "r²SCAN", "program": "dft", "known_error": "On alloys and other crystals with few anions or none in our tests, it missed measured formation enthalpies by 0.05 eV per atom and volumes by 1.5% on average. Its competing phases and elements may have used any of our builds. Put on one zero, their energies agreed within 0.13 meV per atom in nine of ten, but about one magnetic run in fifty ended in another state."}, "notes": ["A learned potential took the relaxation's first steps, and DFT finished it. No distortion of lower symmetry was looked for, except any that an order of spins or orbitals brings, so the crystal may be unstable against one.", "The values with spin–orbit coupling rest on a further run, with no atom moved. All the others leave it out.", "The hull is built from a list of measured and predicted phases of these elements, in the same method. Most of those were relaxed by a learned potential and then loosely by DFT, which in a few left the potential's cell as it was.", "In our tests the cohesive energies of 22 transition metals missed by 0.4 eV per atom on average, and a compound carries its elements' errors in proportion.", "The states at the Fermi level are averaged over about 0.1 eV.", "A label such as Sr1 counts that element's sites, in the structure's order.", "The formation energy is relative to fcc Sr (ferromagnetic in r²SCAN, unlike the real metal; the moments lower that metal by about 8 meV per Sr atom), fcc Ag and grey Sn.", "r²SCAN puts grey tin, the reference for Sn, about 0.1 eV per atom too far below white tin, the metal (against the real difference in Mehl et al., arXiv:2010.07168). So a metal's formation energy can be about 0.1 eV too high for each Sn atom, as our fit to measured intermetallics also finds, with a wide scatter. That changes its energy above the hull only where elemental Sn is a competing phase."], "values": {"formation_energy_eV_per_atom": -0.578, "energy_above_hull_meV_per_atom": 0, "cohesive_energy_eV_per_atom": 3.22, "band_gap_eV": 0.0, "states_at_fermi_level_per_eV_per_atom": 0.33, "unenhanced_sommerfeld_coefficient_mJ_per_K2_per_mol_of_atoms": 0.77, "density_g_per_cm3": 6.38, "volume_Å3_per_atom": 27.25, "magnetic_order": "none", "formation_energy_with_spin_orbit_eV_per_atom": -0.579, "band_gap_with_spin_orbit_eV": 0.0, "states_at_fermi_level_with_spin_orbit_per_eV_per_atom": 0.33, "dimensions_of_bonding": 3, "is_polar": true, "nearest_neighbours_Å": {"Ag–Sn": 2.86, "Sr–Ag": 3.37, "Sr–Sn": 3.38}, "neighbours": {"Sr1": "6 Sn (4 at 3.38 and 2 at 3.46 Å), 6 Ag (4 at 3.48 and 2 at 3.57 Å) and 2 Sr at 3.91 Å", "Sr2": "6 Ag (2 at 3.37 and 4 at 3.44 Å), 6 Sn (2 at 3.48 and 4 at 3.58 Å) and 2 Sr at 3.91 Å", "Ag": "3 Sn (2 at 2.86 and 1 at 2.90 Å), 6 Sr at 3.37 to 3.57 Å and 1 Ag at 3.42 Å", "Sn": "3 Ag (2 at 2.86 and 1 at 2.90 Å), 1 Sn at 3.12 Å and 6 Sr at 3.38 to 3.58 Å"}, "lowest_mixture_of_other_formulas": [{"formula": "Sr3AgSn3", "space_group": "C2/m", "share_of_atoms": 0.778, "formation_energy_eV_per_atom": -0.699, "structure_is_from": "Alexandria"}, {"formula": "Ag", "share_of_atoms": 0.222}], "energy_above_that_mixture_meV_per_atom": -34}, "structure": {"cell": {"a": 4.948, "b": 7.751, "c": 8.528}, "sites": [["Sr", "2a", 0, 0, 0], ["Sr", "2b", 0, 0.5, 0.0639], ["Ag", "4d", 0, 0.2208, 0.3673], ["Sn", "4d", 0, 0.299, 0.6993]], "relaxed_in": "r²SCAN", "before_relaxation": {"source": "a guess, made by putting other elements into another crystal's structure, and relaxing or resizing it with learned potentials", "space_group": "Imm2", "cell": {"a": 4.92, "b": 7.817, "c": 8.491}, "sites": [["Sr", "2a", 0, 0, 0], ["Sr", "2b", 0, 0.5, 0.075], ["Ag", "4d", 0, 0.2155, 0.3744], ["Sn", "4d", 0, 0.303, 0.7052]]}}, "notes_on_the_results": {"notes": ["An estimate puts this formula's other structure higher. It rests on a stored DFT result in the DFT code's r²SCAN+rVV10, shifted by a fit to the scale of the DFT code's r²SCAN. Only the shift depends on a structure that a learned potential relaxed. The nearest is in space group Pmmn, and is estimated to lie about 5 meV per atom higher.", "The relaxed crystal is itself among the listed phases, one built by analogy with a form of EuAgSn.", "No lower state came from starting with parallel spins."]}, "run_times": {"relaxation_and_ground_state": ["The learned potential PET-MAD, first guess at the structure, which DFT may not use (6 atoms): 9 s on 4 vCPUs (AMD EPYC).", "r²SCAN single point, 5 runs (6 atoms): from 8 s (192 k-points, light settings) to 25 s (576 k-points) on 4 vCPUs (AMD EPYC), summing to 80 s.", "r²SCAN relaxation (6 atoms, 256 k-points, 5 steps): 21 s on 4 vCPUs (AMD EPYC).", "r²SCAN single point with band energies (6 atoms, 288 k-points, bands at 224 k-points): 15 s on 16 vCPUs (AMD EPYC).", "r²SCAN single point with density of states (6 atoms, 144 k-points, 1,152-point k-mesh for the density of states): 31 s on 4 vCPUs (AMD EPYC).", "r²SCAN+SOC single point with density of states (6 atoms, 144 k-points, 1,152-point k-mesh for the density of states): 39 s on 16 vCPUs (AMD EPYC).", "Together these used 24 vCPU-minutes."]}}